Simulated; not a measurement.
{"formula": "BiPtSbO6", "space_group": "P-31c", "property": "dielectric response", "method": {"name": "r²SCAN perturbation theory, at 0 K", "program": "dft", "known_error": "In our tests of r²SCAN on salts of Pb or Bi, without spin–orbit coupling, the static permittivity was typically 17% from the measured one and up to 68% (12 crystals), and no electronic permittivity under 10 was compared with a measurement."}, "notes": ["The indices and the reflectance, at normal incidence, hold well below the gap and above the vibrations, and the polarisability is by Clausius and Mossotti's relation. A single permittivity is a mean over directions, and the single index and the reflectance follow from the mean electronic permittivity. The principal indices are listed lowest first, and the birefringence is their spread.", "Tensors have x along a and y in the plane of a and b, and a Born tensor is that of the atom at its site's listed position, with a row for each direction of the field.", "The listed frequencies are harmonic, at Γ and transverse, with each degenerate set given once. Stability away from Γ wasn't calculated.", "The remaining notes are on the crystal's structure and ground state.", "In our tests on compounds of Rh, Ir, Pd, Pt or Au with oxygen or a halogen, the gap in r²SCAN was typically 30 to 50% narrower than HSE06's, which may itself be too wide.", "With spin–orbit coupling a gap in r²SCAN is usually too narrow, so it needn't be nearer the real one than the gap without."], "caution": "Some of these results are doubtful; see the notes after them.", "values": {"static_permittivity": 20.7, "electronic_permittivity": 5.95, "ionic_permittivity": 14.8, "refractive_index": 2.44, "principal_refractive_indices": [2.349, 2.482, 2.482], "birefringence": 0.133, "reflectance_below_the_gap": 0.175, "electronic_polarisability_Å3_per_formula_unit": 17.9, "static_permittivity_tensor": [[17.8, 0, 0], [0, 17.8, 0], [0, 0, 26.6]], "electronic_permittivity_tensor": [[6.16, 0, 0], [0, 6.16, 0], [0, 0, 5.52]], "born_charges_e": [{"site": "Bi", "mean": 5.4, "tensor": [[4.89, 0.42, 0], [-0.42, 4.89, 0], [0, 0, 6.41]]}, {"site": "Pt", "mean": 2.68, "tensor": [[2.95, 0, 0], [0, 2.95, 0], [0, 0, 2.15]]}, {"site": "Sb", "mean": 4.77, "tensor": [[5.43, 0, 0], [0, 5.43, 0], [0, 0, 3.45]]}, {"site": "O", "mean": -2.14, "tensor": [[-2.47, 0.14, 0.97], [0.08, -1.95, -0.88], [0.85, -0.98, -2.0]]}], "infrared_active_frequencies_cm-1": [79, 94, 105, 177, 195, 198, 273, 301, 484, 498, 516, 547, 581, 587], "permittivity_that_each_adds": [0.05, 5.37, 4.61, 0.0, 0.68, 0.01, 0.59, 0.17, 0.37, 1.84, 0.84, 0.13, 0.06, 0.09], "other_optical_frequencies_cm-1": [83, 108, 143, 168, 229, 272, 280, 296, 321, 331, 509, 533, 554, 589, 594, 595, 631, 642, 654, 667], "highest_polar_longitudinal_frequency_cm-1": 656}, "structure": {"cell": {"a": 5.282, "c": 9.945}, "sites": [["Bi", "2b", 0, 0, 0], ["Pt", "2c", "1/3", "2/3", 0.25], ["Sb", "2d", "2/3", "1/3", 0.25], ["O", "12i", 0.0019, 0.3643, 0.6407]], "relaxed_in": "r²SCAN", "starting_structure": "a calculated one from the Alexandria database"}, "ground_state": {"method": "r²SCAN", "program": "dft", "energy_above_hull_meV_per_atom": 7, "magnetic_order": "none"}, "notes_on_the_results": {"notes": ["The k-mesh may be coarse for the vibrations. It wasn't refined further, since a small error in their forces would change the static permittivity by under 4%.", "Of the 14.8 that the ions add to the mean permittivity, 5.37 comes from the vibration at 94 cm⁻¹ (kinetic energy 59% Bi, 27% Pt and 14% O), 4.61 from that at 105 cm⁻¹ (66% Bi and 18% Pt) and 1.84 from that at 498 cm⁻¹ (86% O and 12% Pt). The polar vibrations' mean frequency, weighted by what each adds and taken over inverse squares, is 117 cm⁻¹.", "The lowest optical vibration's kinetic energy is 98% Bi, and the highest one's 87% O.", "The structure's symmetry forbids piezoelectricity."]}, "run_times": {"this_property": ["r²SCAN DFPT Γ-point phonons, permittivity and Born charges with their ground state (18 atoms, 75 k-points, further k-points of its own for the field's response): 44 s on 16 vCPUs (Intel Xeon)."]}}